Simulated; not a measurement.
{"reaction": "InI3 + NH3 → InI2(NH2) + HI", "what": "Exchange of I in indium triiodide with NH3, in the gas", "ligands": {"NH2": "amido"}, "about": "Each species is calculated as one uncharged molecule in vacuum, in its lowest form found, whatever its form in a real solid, liquid or vapour. Molecules are chosen to fill series, and some have never been made.", "series": ["Exchange of I in MI3 with NH3, in the gas", "Exchange of X in InX3 with NH3, in the gas", "Exchange of I in InI3 with a co-reactant, in the gas"], "method": {"program": "The DFT code, in Gaussian basis sets, with all electrons and scalar relativity (X2C).", "structures": "Shapes, conformers and spins were searched with the learned potential OrbMol-v2. The lowest few of each spin were then relaxed in PBE0-D3(BJ), which also gave the harmonic vibrations. That used x2c-TZVPPall on C and H, and the energies' basis on other atoms.", "energies": "Single points on those structures, each with a search for lower electronic states, in x2c-TZVPPall (quadruple zeta from K on) with added diffuse functions, and with no counterpoise correction. Open shells are unrestricted, and so is a singlet where that lowers it. Each species has the spin that is lowest in ωB97M-V, which is the main method. ωB97M(2) is a double hybrid.", "CCSD(T)": "On restricted Hartree–Fock orbitals, in x2c-TZVPPall, plus MP2's change on going to x2c-QZVPPall with added diffuse functions. Hf to Hg instead have cc-pwCVTZ-PP and cc-pwCVQZ-PP, with core potentials. The valence is correlated, with any shells just under it, and the rest is frozen. It isn't extrapolated to a complete basis.", "thermal_terms": "An ideal gas at 1 bar, of rigid rotors with PBE0-D3(BJ)'s unscaled harmonic vibrations. The entropy of modes under about 100 cm⁻¹ is damped by Grimme's formula. Only one conformer counts, so entropies and free energies of floppy molecules are rough. All the methods share these terms, and the spin–orbit shift.", "charges_and_bond_orders": "Intrinsic charges and spin populations come from the DFT code's own form of intrinsic atomic orbitals, and bond orders are Wiberg–Mayer indices in similar orbitals.", "spin_orbit_coupling": "Its shift is that of self-consistent two-component PBE0, in a triple-zeta basis with spin–orbit core potentials on heavy atoms. A light degenerate radical has its first-order lowering instead, and a free F, Cl or Br atom has its hydride's shift plus that lowering (an atom's from the DFT code's built-in PBE atom)."}, "check_against_measurements": "This reaction counts as unchecked, as the check had too few cases like it. On 30 measured exchange enthalpies (nearly all the mean, per ligand, of replacing all of a centre's halides, methyls or hydrides with HF or water), ωB97M-V is off by a mean of 5 kJ/mol (11%), and passes the marks that were set beforehand.", "check_of_the_search": "Of 139 random reactions that were searched again, with 2.5 times the effort and other random starts, 0 of 263 species and 2 of 32 saddles came out over 4 kJ/mol lower. The largest fall in a barrier was 41 kJ/mol (13%). The reaction enthalpies moved by a mean of 0.1 kJ/mol (0.04%). That leaves out 1 whose repeat hadn't ended.", "products_less_reactants": {"enthalpy_at_298_K_kJ_per_mol": {"ωB97M-V": 122.0, "PBE0-D3(BJ)": 129.3, "r²SCAN-D4": 124.4, "ωB97M(2)": 125.1, "CCSD(T)": 122.5}, "agreement": "The 5 values agree on its sign. They span 7 kJ/mol, or 6% of ωB97M-V's.", "its_parts_kJ_per_mol": {"ωB97M-V electronic energy": 132.5, "spin–orbit shift": 2.3, "PBE0-D3(BJ) zero-point energy": -12.2, "heating to 298 K": -0.7}, "PBE0-D3(BJ)_entropy_at_298_K_J_per_mol_K": 18, "ωB97M-V_Gibbs_energy_at_1_bar_kJ_per_mol": {"298 K": 117, "500 K": 112, "700 K": 106}, "D3(BJ)_dispersion's_part_of_PBE0's_value_kJ_per_mol": 2.3}, "barrier": {"path": "One step, in the reactant's spin, in which one molecule of the co-reactant binds to the centre, and passes a hydrogen to the leaving ligand's donor atom. No other mechanism was searched, and one may be faster. Any complex of the two reactants isn't calculated here. Where a Lewis acid meets a base such as NH3 or H2O, the barrier from their complex can be higher by 100 kJ/mol or more.", "no_result": "In 48 tries the learned potential OrbMol-v2 found no saddle point that joins these reactants and products. That doesn't show that there is none."}, "species": [{"species": "InI3", "name": "indium triiodide", "formula": "I3In", "spin": "singlet", "starts_relaxed": {"by the learned potential": 16, "by DFT, until clearly higher": 3}, "in_PBE0-D3(BJ)": {"bonds_to_the_centre": [{"ligand": "I", "count": 3, "distances_Å": {"In–I": 2.639}, "bond_order": 1.05, "relaxed_force_constant_N_per_m": 155, "ligand's_intrinsic_charge_e": -0.16}], "angles_degrees": {"I–In–I": [120]}, "centre's_charge_e": {"intrinsic": 0.48, "Bader": 1.14}, "dipole_moment_D": 0.01, "highest_filled_level_eV": -7.87, "orbital_gap_eV": 4.87, "zero_point_energy_kJ_per_mol": 4.6, "entropy_at_298_K_J_per_mol_K": 384, "strongest_harmonic_infrared_bands_[cm⁻¹,km/mol]": [[230, 76]], "atoms_Å": "In 0.000 0.000 0.000; I -2.512 -0.809 -0.041; I 1.373 -0.071 2.253; I 1.137 0.887 -2.210"}}, {"species": "NH3", "name": "ammonia", "formula": "H3N", "smiles": "N", "spin": "singlet"}, {"species": "InI2(NH2)", "name": "amidodiiodoindium", "formula": "H2I2InN", "spin": "singlet", "starts_relaxed": {"by the learned potential": 24, "by DFT, until clearly higher": 3}, "in_PBE0-D3(BJ)": {"bonds_to_the_centre": [{"ligand": "I", "count": 2, "distances_Å": {"In–I": 2.644}, "bond_order": 1.04, "relaxed_force_constant_N_per_m": 151, "ligand's_intrinsic_charge_e": -0.2}, {"ligand": "NH2", "count": 1, "distances_Å": {"In–N": 2.008}, "bond_order": 0.95, "relaxed_force_constant_N_per_m": 249, "ligand's_intrinsic_charge_e": -0.33}], "angles_degrees": {"I–In–I": [120], "I–In–N": [120]}, "centre's_charge_e": {"intrinsic": 0.72, "Bader": 1.31}, "dipole_moment_D": 1.95, "highest_filled_level_eV": -7.67, "orbital_gap_eV": 5.38, "zero_point_energy_kJ_per_mol": 69.0, "entropy_at_298_K_J_per_mol_K": 388, "strongest_harmonic_infrared_bands_[cm⁻¹,km/mol]": [[225, 34], [418, 122], [622, 44], [787, 48], [3674, 25]], "atoms_Å": "In 0.000 0.000 0.000; I 0.869 -1.101 2.241; I -2.566 -0.120 -0.628; N 1.312 0.763 -1.315; H 2.188 1.091 -0.936; H 0.948 1.445 -1.965"}}, {"species": "HI", "name": "hydrogen iodide", "formula": "HI", "smiles": "I", "spin": "singlet"}], "run_times": ["search over shapes, conformers and spins, with the learned potential OrbMol-v2, 4 runs (2 to 6 atoms): 10 to 28 s each on 4 vCPUs (AMD EPYC).", "PBE0-D3(BJ) relaxations and vibrations, in the DFT code, 4 runs (2 to 6 atoms): 7 to 802 s each on 4 vCPUs (AMD EPYC).", "single points in four functionals, with PBE0's charges and bond orders, in the DFT code, 4 runs (2 to 6 atoms): 8 to 177 s each on 4 vCPUs (AMD EPYC).", "PBE0 single points without and with spin–orbit coupling, in the DFT code, 4 runs (2 to 6 atoms): 3 to 12 s each on 4 vCPUs (AMD EPYC).", "CCSD(T) in a triple-zeta basis, and MP2 in a quadruple-zeta one, in the DFT code, 2 runs (4 to 6 atoms): 30 to 39 s each on 16 vCPUs (AMD EPYC).", "CCSD(T) in a triple-zeta basis, and MP2 in a quadruple-zeta one, in the DFT code, 2 runs (2 to 4 atoms): 3 s each on 4 vCPUs (AMD EPYC).", "search for the saddle point, with the learned potential OrbMol-v2 (8 atoms): 194 s on 4 vCPUs (AMD EPYC)."]}